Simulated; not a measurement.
{"formula": "RhO2", "space_group": "Pa-3", "property": "magnetocrystalline anisotropy and orbital moments", "method": {"name": "r²SCAN with spin–orbit coupling, by second variation with a local stand-in for r²SCAN's exchange–correlation kernel in the spins' response", "program": "dft", "known_error": "On 20 ferromagnetic metals in our tests, given their measured structures and orders, it had the measured easy direction for 15 and the anisotropy constant within a factor of two for 10, but another order can reverse its sign."}, "notes": ["These values belong to the calculated collinear order, which may well not be the real one, and another order would have others.", "The finest k-mesh has 432 points, with 73 empty bands and a smearing of 0.1 eV.", "By its cubic symmetry the crystal has no anisotropy of second order.", "The remaining notes are on the crystal's structure and ground state.", "Without a U, r²SCAN can turn an insulating oxide or halide with moments into a metal.", "r²SCAN can give a metal moments that are too large, or that the real one lacks, and can choose the wrong order."], "caution": "The crystal's structure or ground state is in some doubt; see the notes after the results.", "values": {"anisotropy_constant_MJ_per_m3": null}, "structure": {"cell": {"a": 4.843}, "sites": [["Rh", "4a", 0, 0, 0], ["O", "8c", 0.3527, 0.3527, 0.3527]], "relaxed_in": "r²SCAN", "starting_structure": "a calculated one from the Open Quantum Materials Database"}, "ground_state": {"method": "r²SCAN", "program": "dft", "energy_above_hull_meV_per_atom": 56, "magnetic_order": "ferromagnetic"}, "notes_on_the_results": {"notes": ["None of the figures below is given as a value, since it is an oxide or a halide that comes out as a metal, which is often false and then spoils the anisotropy.", "Spin–orbit coupling is added to the collinear state by second variation. In r²SCAN the spin moments within atomic spheres are Rh 0.34, O 0.19 μB. The net spin moment gives μ₀M = 0.33 T.", "Orbital moments within atomic spheres, in second variation, with the spins along a, and positive where parallel to the atom's spin: Rh 0.017; O 0.005 μB.", "The remaining notes are on the crystal's structure and ground state.", "The crystal lies 56 meV per atom above another structure of this formula, a measured one (COD 1538934) in space group P4_2/mnm.", "The ground state leaves out spin–orbit coupling, which is strong on Rh, and can change or remove the moments, and with them the order and any gap."]}, "run_times": {"this_property": ["r²SCAN single point with force-theorem magnetic anisotropy (12 atoms, 432 k-points, spin-polarised): 38 s on 4 vCPUs (AMD EPYC)."]}}